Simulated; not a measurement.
{"formula": "MoPtSi", "space_group": "Pnma", "property": "plasma frequency and Fermi velocity", "method": {"name": "r²SCAN", "program": "The DFT code and BoltzTraP2 26.3.1", "known_error": "In our tests on 28 metals, its plasma frequencies missed the measured ones by 13% in the median and were mostly too high, most of all in the magnets Fe and FeSn, at 1.7 and 2.6 times the measured."}, "notes": ["BoltzTraP2 interpolated the bands from 1344 irreducible k-points. The sums over the Fermi surface are at 300 K, without spin–orbit coupling. The plasma frequency is Drude's, unscreened. All electrons are taken to have one mean free path λ, which isn't calculated. Correlations that make electrons heavier are left out."], "structure": {"cell": {"a": 6.027, "b": 3.974, "c": 7.229}, "sites": [["Mo", "4c", 0.0299, 0.25, 0.1719], ["Pt", "4c", 0.1459, 0.25, 0.5698], ["Si", "4c", 0.247, 0.25, 0.8851]], "relaxed_in": "r²SCAN", "starting_structure": "a calculated one from the Alexandria database"}, "values": {"plasma_frequency_eV": 2.77, "rms_fermi_velocity_1e5_m_per_s": 3.24, "resistivity_times_mean_free_path_1e-16_ohm_m2": 21.8, "lowest_plasma_frequency_eV": 2.44, "highest_plasma_frequency_eV": 3.17, "resistivity_times_mean_free_path_along_best_axis_1e-16_ohm_m2": 16.3, "resistivity_times_mean_free_path_along_worst_axis_1e-16_ohm_m2": 29.4}, "ground_state": {"method": "r²SCAN", "program": "dft", "energy_above_hull_meV_per_atom": 71, "magnetic_order": "none"}, "notes_on_the_results": {"notes": ["The plasma frequency is 3.17 eV along b, 2.64 along c and 2.44 along a, with a root mean square of 2.77. On their own k-mesh, these sums have 0.40 states per eV and atom at the Fermi level.", "The resistivity times λ is 16.3 × 10⁻¹⁶ Ω m² along b, 23.8 along c and 29.4 along a, with a harmonic mean of 21.8."]}, "run_times": {"this_property": ["r²SCAN single point with band energies, 7 runs (12 atoms, 240 k-points): from 5 s (bands at 84 k-points) to 41 s (bands at 1,344 k-points) on 16 vCPUs, summing to 1.9 min.", "BoltzTraP2, band interpolation and Boltzmann transport, 4 runs (12 atoms, 8 bands): from 3 s (84 irreducible k-points) to 12 s (1,344 irreducible k-points) on 4 vCPUs (AMD EPYC), summing to 24 s.", "Together these used 32 vCPU-minutes."]}}